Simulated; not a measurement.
{"step": "NH3* + Cl* → NH2* + HCl*", "face": "CoSi₂(110)", "about": "Part of a network of reactions for the thermal atomic layer deposition of CoSi2 on itself. The slab was cut from the crystal at rev-vdW-DF2's lattice (a = 5.349 Å), and is 7.6 Å thick, with its lowest 60% of atoms held and Co and Si outermost. In rev-vdW-DF2 its surface energy is 16% above that of the lowest face that was tried, (111), at chemical potentials midway between those of the film's equilibria with its two neighbouring solids. In rev-vdW-DF2's tests of this slab with Cl, CO and an adatom, a finer k-mesh than the energies' moved an energy of adsorption by up to 0.03 eV (1.8%), a wider cell (where the site was the same) by 0.02 eV (1.3%), and more held layers by 0.03 eV (1.8%), where the percentages are of those energies' mean size.", "method": "Plane-wave PAW DFT in our DFT code. rev-vdW-DF2 made the structures and vibrations, from starts that learned potentials proposed, and r²SCAN+rVV10, optB88-vdW and RPBE are single points on those structures. optB88-vdW is close kin to rev-vdW-DF2, so their agreement shows little, and RPBE has no dispersion, so it binds large fragments too weakly. A star marks what is adsorbed. Each fragment is alone in its cell on a clean face, where a film that grows is crowded and rough. Energies are electronic, with no zero-point energy unless they say so. The slab is Co30Si60, with its lowest 54 atoms held, in a cell of 1.21 nm² by 25 Å, with a dipole correction. Its k-mesh is 2×2 shifted for structures and 3×3 shifted for energies, which are extrapolated from a Gaussian smearing of 0.2 eV. Each energy had a search for lower electronic states. rev-vdW-DF2's also tested for a magnet, and the other methods have spin only where it found one. Wavenumbers are with the slab held still, so by the reduced mass the stretch of a bond to one of its atoms is too low, by up to about half where that atom is much the lighter. Reactants and products are each at their lowest found, and apart, from runs that aren't among those timed here. Atoms count as bonded within 1.22 times the sum of their covalent radii plus 0.1 Å, and hollows of different stacking aren't told apart.", "search": "The learned potential PET-MAD began 18 scans and 40 guesses with the bonds half made, and refined the lowest, which it also tried at 24 other places. Another learned potential climbed from 32 copies of the lowest tops. DFT tried 4 of the lowest paths, and a lower one may exist. Moves between sites and conformers are taken to be faster than the step. One calculator jumped between all these structures, which is the likely cause of any warning on its trajectory's energy.", "known_errors": ["Against 15 barriers of small molecules on Ru, Rh, Ir and NiAl, derived from measurements (three are those of functionals that match molecular beams, one of them RPBE), the mean absolute error was 0.41 eV (46% of the mean size) in rev-vdW-DF2, 0.50 (55%) in r²SCAN+rVV10, 0.35 (39%) in optB88-vdW and 0.16 (18%) in RPBE. On average rev-vdW-DF2 put the 7 from the gas 0.56 eV (77%) too low, the 5 splittings on the surface 0.29 eV (31%) too low and the 3 recombinations 0.28 eV (22%) too high. In rev-vdW-DF2, 29 differences between them of over 0.2 eV (0.87 on average) were 58% off, and 86% had the right sign. So rev-vdW-DF2 missed our pass mark (0.2 eV and 25%, with differences under 50% off and 85% right in sign). RPBE met it. Trends between faces are barely tested. No measured case had a halogen, a precursor or a large ligand, or was on Mo or a silicide.", "A random 162 steps were searched again on PET-MAD alone, about three times as hard and from another seed. In rev-vdW-DF2 its top was over 0.1 eV lower (about 14% of a typical barrier) in 24, and that much higher in 11. Only 10 of the lower ones were converged saddles that lead to the products, and those were at most 0.5 eV lower.", "As a test of the program alone, VASP made r²SCAN+rVV10 single points on the same structures for 1099 steps of smaller fragments without spin. Its barriers differed from our DFT code's by a mean 0.004 eV (0.6% of their mean size), and by at most 0.03."], "outcome": "The top is a saddle that was converged on DFT's forces, with a negative curvature along its mode. DFT relaxations from its two sides gave the structures before and after it. Those could stop at 0.05 eV/Å, so either may be a shelf and no true minimum.", "top_above_the_reactants_eV": {"rev-vdW-DF2": 1.23, "r²SCAN+rVV10": 1.34, "optB88-vdW": 1.22, "RPBE": 1.28, "range": "0.12 eV, 9% of their mean size (0.12 eV without RPBE)"}, "reaction_energy_eV": {"rev-vdW-DF2": 0.82, "r²SCAN+rVV10": 0.87, "optB88-vdW": 0.82, "RPBE": 0.85, "range": "0.05 eV, 6% of their mean size (0.05 eV without RPBE)", "signs": "agree"}, "rates": {"about": "By transition-state theory, at kT/h over the highest in free energy of the top and the two sides, with no tunnelling, diffusion or count of equivalent paths. Where two fragments meet, a constant is per site, and is to be multiplied by both coverages. The adsorbate's atoms vibrate harmonically on a rigid slab, with imaginary modes and those under 50 cm⁻¹ raised to that, which understates the entropy of what is loosely bound.", "°C": [200, 300, 400], "forward": {"rev-vdW-DF2_zero_point_change_to_the_top_eV": -0.15, "rev-vdW-DF2_prefactor_over_the_top_at_300_°C_per_s": "2.1e+12", "log10_rate_constant_per_s": {"rev-vdW-DF2": [0.8, 2.8, 4.3], "r²SCAN+rVV10": [-0.4, 1.8, 3.4], "optB88-vdW": [0.9, 2.9, 4.3], "RPBE": [0.3, 2.4, 3.9], "range": [1.3, 1.1, 0.9], "range_without_RPBE": [1.3, 1.1, 0.9]}}, "backward": {"rev-vdW-DF2_zero_point_change_to_the_top_eV": -0.02, "rev-vdW-DF2_prefactor_over_the_top_at_300_°C_per_s": "1.0e+12", "log10_rate_constant_per_s": {"rev-vdW-DF2": [7.8, 8.5, 9.0], "r²SCAN+rVV10": [7.2, 8.0, 8.6], "optB88-vdW": [7.9, 8.7, 9.1], "RPBE": [7.6, 8.4, 8.9], "range": [0.7, 0.7, 0.5], "range_without_RPBE": [0.7, 0.7, 0.5]}}}, "in_rev-vdW-DF2": {"apart": {"NH3*": "N to 1 Co", "Cl*": "Cl to 1 Co and 1 Si", "HCl*": "Cl to 1 Co", "NH2*": "N to 2 Si"}, "along_the_path": {"before": {"eV_against_the_top_on_the_structures_mesh": -0.94, "parting_N1–H2_Å": 1.05, "forming_H2–Cl5_Å": 2.15, "bonded": "N to 1 Si; Cl to 1 Co"}, "top": {"eV_against_the_top_on_the_structures_mesh": 0.0, "parting_N1–H2_Å": 2.05, "forming_H2–Cl5_Å": 1.32, "bonded": "N to 1 Si; Cl to 1 Co"}, "after": {"eV_against_the_top_on_the_structures_mesh": -0.41, "parting_N1–H2_Å": 4.1, "forming_H2–Cl5_Å": 1.31, "bonded": "N to 2 Si; Cl to 1 Co"}}, "at_the_top": {"bonds_to_the_slab_Å": {"N1–Si(s)": [1.85], "Cl5–Co(s)": [2.52]}, "own_bonds_Å": {"N1–H3": 1.03, "N1–H4": 1.03, "H2–Cl5": 1.32}, "bader_charge_e": -0.68, "bader_charges_e": {"N1": -1.42, "H2": 0.32, "H3": 0.37, "H4": 0.37, "Cl5": -0.31}, "work_function_eV": {"clean": 5.09, "with_it": 4.57}, "d_band_centre_of_the_bonded_atoms_when_clean_eV": -1.17, "largest_move_of_a_slab_atom_Å": 0.25, "wavenumbers_cm-1": "86i 77 104 120 151 315 456 516 555 778 853 1476 2402 3294 3394", "structure_Å": "N1 0.00 0.00 1.53; H2 -1.24 -1.42 2.33; H3 -0.32 0.86 2.00; H4 0.59 -0.52 2.18; Cl5 -2.04 -2.45 2.57; Si(s) 0.94 0.37 -0.03; Co(s) -2.33 -2.73 0.09"}}, "run_times": ["a search for a fragment's poses with the learned potential PET-MAD (94 atoms): 171 s on 16 vCPUs (AMD EPYC).", "a search for a step's saddles with the learned potential PET-MAD (95 atoms): 2,223 s on 16 vCPUs (AMD EPYC).", "rev-vdW-DF2 search for a saddle and its ends in our DFT code, with the learned potential PET-MAD choosing the steps, 2 runs (95 atoms): 626 to 1,906 s each on 16 vCPUs (AMD EPYC, Intel Xeon).", "rev-vdW-DF2 relaxation of a slab in our DFT code (90 atoms): 25 s on 16 vCPUs (AMD EPYC).", "rev-vdW-DF2 single point on a slab in our DFT code, with a search for lower electronic states, 3 runs (90 to 95 atoms): 59 to 821 s each on 16 vCPUs (AMD EPYC, Intel Xeon).", "r²SCAN+rVV10 single point on a slab in our DFT code, with a search for lower electronic states, 2 runs (90 to 95 atoms): 132 to 888 s each on 16 vCPUs (AMD EPYC, Intel Xeon).", "optB88-vdW single point on a slab in our DFT code, with a search for lower electronic states, 2 runs (90 to 95 atoms): 56 to 154 s each on 16 vCPUs (AMD EPYC, Intel Xeon).", "RPBE single point on a slab in our DFT code, with a search for lower electronic states, 2 runs (90 to 95 atoms): 38 to 47 s each on 16 vCPUs (AMD EPYC).", "searches for saddles and their ends with a learned potential, and not DFT (95 atoms): 42 s on one shared H100.", "rev-vdW-DF2 force constants of an adsorbate by finite differences in our DFT code (95 atoms): 544 s on 16 vCPUs (Intel Xeon)."]}